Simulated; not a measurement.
{"material": "amorphous Ga₃₉Ta₃₃Hf₂₈ oxide", "nominal_atomic_percent": {"Ga": 13.13, "Hf": 9.43, "O": 66.33, "Ta": 11.11}, "how_its_cells_were_made": "The learned potential PET-MAD-S 1.6 cooled 6 melts of about 99 atoms (starting temperature 4400 to 4500 K) at 96 to 99 K/ps, with its pressure corrected to DFT's, to 45% of their starting temperature, and then to 300 K in a few ps. VASP, in r²SCAN+rVV10 without spin, then relaxed each glass's atoms and volume at 0 K. Springs kept the hot anions from pairing. So fast a quench leaves more disorder than a real glass has, and the composition may really crystallise or unmix.", "cell": "Number 4 of 6. One cell's values scatter about the glass's.", "atoms_in_the_cell": {"Ga": 13, "Hf": 9, "O": 65, "Ta": 11}, "structure": {"method": "A learned potential's quench, last relaxed in r²SCAN+rVV10 by our DFT code.", "cubic_cell_side_angstrom": 10.781, "positions_angstrom": {"Ga": [[5.92, 2.46, 0.19], [6.1, 10.17, 0.81], [9.26, 3.41, 7.54], [1.39, 8.4, 8.27], [3.26, 10.28, 4.76], [9.06, 7.43, 3.83], [4.68, 3.83, 2.8], [10.78, 1.96, 0.74], [4.01, 8.95, 9.52], [2.77, 3.91, 0.73], [0.67, 8.28, 4.83], [0.67, 6.8, 0.11], [3.3, 9.12, 2.18]], "Hf": [[3.94, 2.73, 8.46], [6.59, 5.95, 4.66], [3.51, 7.59, 6.01], [5.37, 6.54, 1.1], [6.27, 9.86, 4.21], [10.75, 9.53, 1.65], [9.08, 9.81, 6.49], [3.47, 5.99, 9.26], [2.45, 0.39, 10.77]], "O": [[5.75, 3.27, 9.31], [9.88, 3.07, 10.45], [1.5, 5.4, 1.04], [8.39, 4.43, 8.9], [8.35, 2.02, 3.67], [5.11, 3.87, 6.95], [5.6, 9.58, 8.94], [1.8, 2.27, 0.72], [2.1, 0.72, 5.36], [4.33, 10.22, 3.28], [2.28, 9.69, 9.35], [3.79, 7.29, 2.38], [8.78, 9.93, 0.55], [7.36, 6.01, 0.52], [4.19, 9.96, 0.57], [10.52, 9.35, 8.02], [5.71, 5.37, 2.82], [3.78, 1.25, 9.64], [7.54, 2.69, 7.06], [4.29, 5.11, 0.34], [10.54, 8.47, 10.61], [2.99, 5.49, 7.26], [4.55, 2.64, 1.41], [3.6, 7.84, 8.01], [9.22, 8.03, 2.1], [10.24, 0.82, 2.06], [10.25, 0.55, 5.86], [2.78, 2.76, 6.81], [6.49, 0.77, 10.36], [6.54, 8.32, 0.73], [4.81, 6.1, 5.52], [6.0, 0.99, 4.87], [0.28, 0.33, 10.44], [2.83, 4.0, 9.53], [1.91, 10.28, 1.73], [4.54, 3.33, 4.61], [7.32, 3.37, 0.91], [4.05, 7.47, 10.56], [1.57, 3.88, 5.12], [2.43, 8.65, 4.2], [0.36, 6.75, 3.72], [7.05, 7.86, 4.19], [8.54, 0.35, 8.48], [10.7, 2.39, 4.24], [2.63, 6.07, 4.66], [8.34, 8.45, 9.34], [8.52, 5.68, 3.87], [6.76, 10.41, 2.44], [2.93, 4.48, 2.64], [1.35, 7.83, 1.64], [10.72, 9.71, 3.67], [9.63, 8.14, 5.49], [5.31, 1.32, 7.36], [7.09, 3.83, 4.63], [7.11, 9.97, 6.79], [8.31, 10.31, 4.62], [1.54, 8.1, 6.47], [0.08, 2.51, 7.54], [5.54, 5.97, 8.84], [4.59, 9.25, 5.64], [7.23, 5.64, 6.6], [9.58, 4.1, 5.83], [9.65, 4.09, 2.17], [9.69, 6.14, 0.07], [1.53, 6.83, 9.28]], "Ta": [[6.63, 4.73, 8.1], [9.06, 3.78, 4.08], [8.8, 4.38, 0.5], [6.5, 0.21, 8.29], [6.1, 2.56, 5.74], [3.27, 4.51, 5.72], [1.05, 2.2, 5.93], [8.4, 7.73, 0.31], [9.6, 10.04, 9.62], [9.69, 0.7, 3.94], [2.05, 6.32, 2.79]]}}, "density": {"method": "The volume that VASP's r²SCAN+rVV10 gave after the learned potential's quench.", "known_error": "It was 4% from the measured density (root mean square) in 45 oxide glasses and dense films.", "g_per_cm3": 7.35}, "thermal_conductivity": {"method": "Calculated by the harmonic theory of Allen and Feldman, in r²SCAN+rVV10 without spin, by our plane-wave PAW DFT code. That relaxed the cell's atoms again at its volume, to 0.003 eV/Å, and found its force constants by perturbation theory, at 500 eV and Γ. They were interpolated to 4×4×4 wavevectors, with the long-ranged forces of the Born charges. A mode's diffusivity sums its couplings to the others by the heat flux, and we gave that sum's delta function a Gaussian's standard deviation of 1.1 meV, which is four spacings of the lower half of the modes. The modes have Bose–Einstein statistics, and the structure is frozen at every temperature. Anharmonicity, the long free paths of sound waves, any electrons' heat and a film's interfaces are left out.", "known_error": "It usually reads low, and it failed its check on films. For about 55 bulk oxide glasses at room temperature, it gave a median 0.8 of the measured value, and 0.65 to 1.1 for eight in ten. About a quarter of those were measured as diffusivities, which we multiplied by our own heat capacities. For 19 oxide and nitride films the median was 0.8 too, but that range was 0.5 to 1.6, and it predicted the changes between one laboratory's films no better than assuming none. In–Zn and In–Ga–Zn oxides read 0.45 to 0.75, and no oxide of Hf or Zr could be checked. Other temperatures are nearly unchecked, and the cold values can be much lower still, as Si₃N₄'s was at 100 K.", "cautions": ["Some of these results are doubtful; see the notes after them."], "at_300_k_w_per_m_k": 0.74, "along_x_y_and_z_at_300_k_w_per_m_k": [0.772, 0.738, 0.71], "by_temperature_w_per_m_k": {"100 K": 0.381, "150 K": 0.513, "200 K": 0.612, "250 K": 0.686, "300 K": 0.74, "400 K": 0.81, "500 K": 0.849, "600 K": 0.873}, "notes_on_the_results": {"cautions": ["In this cell, some interpolated modes away from Γ are imaginary, and are left out."]}}, "dielectric_response": {"method": "Perturbation theory in r²SCAN+rVV10 by our DFT code, on a shifted 2×2×2 mesh, with the ions' part from the harmonic modes at Γ. One soft mode can dominate that part in a cell.", "known_error": "These weren't themselves checked against measurements. In 356 oxide cells both constants were a median 2% above those of a method in VASP, whose static constant erred by about 25% against measured oxides. That one was 1.6 to 1.8 times too high for five of nine films with much La or Zr, and only 0.4 to 0.6 of the four highest measured constants, those of Nb₂O₅, SrTa₂O₆, LaLuO₃ and a bismuth borate.", "electronic_dielectric_constant": 3.98, "static_dielectric_constant": 21.1, "mean_born_charges_e": {"Ga": 3.21, "Hf": 4.96, "O": -2.26, "Ta": 5.52}}, "run_times": ["r²SCAN+rVV10 relaxation, perturbation theory with a field and Allen–Feldman sums in our DFT code (98 atoms): 646 s on 16 vCPUs (AMD EPYC)."]}